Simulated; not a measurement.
{"formula": "NaGaOSe", "space_group": "Pmc2_1", "property": "refractive index and optical absorption", "method": {"name": "r²SCAN by independent particles, moved to HSE06's gap, without excitons, local fields, phonons or spin–orbit coupling", "program": "dft", "known_error": "In our tests on 54 crystals with direct gaps over 1.2 eV, it missed the refractive index measured below the gap by 3% on average, while Abbe numbers were about a quarter too high, and absorption near the edge was often only half the measured."}, "notes": ["The onsets share the error of HSE06's gap. In our tests on 150 semiconductors to which it gave 1 to 4 eV, HSE06 missed the measured gap by 0.3 eV on average, and was up to about 1 eV too narrow in ionic ones.", "The remaining notes are on the crystal's structure and ground state.", "The gap in r²SCAN is typically 20 to 30% too narrow, by our tests."], "structure": {"cell": {"a": 3.814, "b": 7.358, "c": 5.7}, "sites": [["Na", "2a", 0, 0.2226, 0], ["Ga", "2b", 0.5, 0.3855, 0.4085], ["O", "2b", 0.5, 0.4038, 0.082], ["Se", "2a", 0, 0.1982, 0.5059]], "relaxed_in": "r²SCAN", "starting_structure": "a calculated one from the Open Quantum Materials Database"}, "values": {"refractive_index_at_long_wavelengths": 1.99, "electronic_permittivity": 3.96, "refractive_index_at_589_nm": 2.07, "refractive_index_at_589_nm_by_polarisation": {"along a": 2.25, "along b": 2.01, "along c": 1.93}, "birefringence_at_long_wavelengths": 0.26, "birefringence_at_589_nm": 0.319, "abbe_number": 17, "onset_of_direct_absorption_at_1_per_μm_eV": 3.47, "onset_above_band_gap_eV": 0.15, "onset_of_direct_absorption_at_10_per_μm_eV": 4.2, "direct_absorption_at_589_nm_per_μm": 0, "efficiency_of_an_ideal_solar_cell_0.5_μm_thick_by_direct_absorption_percent": 1.3}, "ground_state": {"method": "r²SCAN", "program": "dft", "energy_above_hull_meV_per_atom": 9, "magnetic_order": "none"}, "notes_on_the_results": {"notes": ["Every transition is moved up by 0.56 eV, which makes the least direct gap 3.44 eV, as in HSE06. The band gap in HSE06 is 3.32 eV, and without phonons nothing is absorbed between the two.", "The transition across r²SCAN's least direct gap, at Γ, is allowed: its Kane energy 2|p|²/m is 4.53 eV, as a mean over polarisations (14 along a, 0.00 along b and 0.00 along c).", "Some polarisation reaches 1 per μm at 3.44 eV, and at 3.82 eV all of them do, a spread of 0.38 eV. By axis, it is first reached at 3.44 eV along a, 3.82 eV along b and 3.69 eV along c.", "Up to 10 eV, the mean ε₂, smoothed by 0.1 eV, has peaks of 4.6 at 5.5 eV, 5.2 at 7.0 eV and 5.9 at 8.1 eV."]}, "run_times": {"this_property": ["HSE06 single point with band energies (8 atoms, 72 k-points, bands at 5 k-points): 13 s on 16 vCPUs (AMD EPYC).", "r²SCAN single point with independent-particle optics (8 atoms, 108 k-points, 76 bands, k·p interpolation between the k-points): 50 s on 4 vCPUs (Intel Xeon).", "r²SCAN single point with independent-particle optics (8 atoms, 108 k-points, 1 k-point for the optics, 16 empty bands): 18 s on 4 vCPUs (Intel Xeon).", "Together these used 8.0 vCPU-minutes."]}}